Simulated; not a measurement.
{"material": "perovskite LaInO₃, stress-free", "wanted": "its permittivity, soft modes and gap, as a capacitor's dielectric", "series": ["perovskite LaMO₃, stress-free: M changes", "perovskite AInO₃, stress-free: A changes"], "method": "Plane-wave PAW DFT in VASP 6.6.1 (a patched build, r10), at 0 K and without spin, in a neutral periodic cell, La₄In₄O₁₂. It has a cutoff of 600 eV, mostly the GW potentials, a correction for Pulay stress, and 16 k-points, moved a quarter of a step off Γ. The learned potential PET-MAD searched for distortions from 34 shaken starts, and PBEsol relaxed its lowest minimum. Each functional relaxed the atoms and the lattice itself, and went on downhill wherever a vibration at Γ was unstable, alone or with a strain, whose stiffness was taken from the learned potential. So only distortions with this cell's period were tried. Force constants are by central differences: along all 57 directions in PBEsol, and along the soft and polar ones (10 in r²SCAN+rVV10 and 10 in the LDA) in the others, with PBEsol's between the rest. Optical permittivities and Born charges are by perturbation theory, which VASP doesn't have for meta-GGAs. So each permittivity that is labelled r²SCAN+rVV10 has that functional's structure and forces, but PBEsol's optical part and Born charges on that structure. For fields of 1 MV/cm, the atoms are relaxed at fixed strain under the field's forces on their zero-field Born charges, with the symmetry that the field leaves. Gaps are on a finer mesh through Γ. A hybrid's is for the r²SCAN+rVV10 structure, as PBEsol's gap there plus the hybrid's change from it on a coarse mesh. The dielectric-dependent hybrid is PBE0 with its share of exact exchange set to 1 over PBEsol's mean optical permittivity there.", "definitions": "Permittivities are relative and at fixed strain, for one domain with classical ions at 0 K, and have no part from moving walls, hopping defects or carriers. a, b and c are the conventional axes of the ideal perovskite structure, as this cell deforms them. Where it shears them, values along a, b and c are along the three perpendicular directions that lie nearest to them. A mean is a third of the trace. A numerical range is for every force constant being 0.1 eV/Å² stiffer or softer, and a permittivity is given as over a value where a direction that carries a dipole is too flat to resolve. The permittivity between two fields is the change in electric displacement over the change in field, each applied to the relaxed cell. An axis's soft mode is the lowest transverse vibration that gives at least a tenth of the ions' permittivity along it, or else the one that gives most. Where several give about a tenth, a slight change in the forces can change which that is. A negative frequency is an imaginary one. A polar distortion is one that allows a polarisation which the ions on their ideal sites wouldn't, and may be only a dopant's off-centring. Shifts are from the nearest ideal sites, less the anions' mean shift. Their polarisation has no part from the electrons, and includes that of the atoms that move around a dopant or vacancy, which isn't ferroelectricity. Space groups hold within 0.012 Å, and coordinations are Hoppe's effective ones. A cell's framework is the bonds of the cations on In's sites, up to 1.3 times each one's mean length. The cell counts as its phase while it keeps most of the ideal framework's bonds, gains few others, and keeps roughly its shape, so it may be tilted, distorted, or rebuilt around a dopant.", "known_errors": ["Against measurements, where the first method is judged by marks that were set beforehand. In these checks alone, a cell with any polar distortion counts as having a 1/ε of 0, since none of the measured crystals is ferroelectric.", "1/ε of zirconates, hafnates, scandates and like perovskites at room temperature, in r²SCAN+rVV10, PBEsol and the LDA: 22 values are off by a mean 10%, 13% and 11%, or with signs −2.5%, −8% and −2.3% (mark 20%). That passes.", "1/ε between undoped oxides or their axes, in r²SCAN+rVV10, PBEsol and the LDA: 20 changes are off by 23%, 24% and 26% of their mean size (mark 50%); the sign is right in 20, 20 and 20 of 20 (mark 80%). That passes. Scored again afterwards, with each polar cell's own permittivity: 20 changes are off by 24%, 26% and 26% of their mean size; the sign is right in 20, 19 and 20 of 20.", "The permittivity in a field has no check against measurements for such oxides.", "Undoped oxides' soft modes at room temperature, in r²SCAN+rVV10, PBEsol and the LDA: 11 values are off by a mean 17%, 27% and 15%, or with signs −14%, −27% and −9% (mark 15%). That misses.", "Undoped oxides' lattice constants at room temperature, in r²SCAN+rVV10, PBEsol and the LDA: 12 values are off by a mean 0.2%, 0.3% and 1.2%, or with signs −0.2%, −0.3% and −1.2% (mark 0.5%). That passes.", "Undoped oxides' optical permittivity, which for the first method is PBEsol's on its structure, in r²SCAN+rVV10, PBEsol and the LDA: 7 values are off by a mean 15%, 16% and 15%, or with signs 15%, 16% and 15% (mark 10%). That misses.", "Undoped oxides' gaps, mostly optical ones, in HSE06, the dielectric-dependent hybrid, r²SCAN+rVV10, PBEsol and the LDA: 18 values are off by a mean 8%, 6%, 29%, 42% and 40%, or with signs −2.6%, 3.0%, −29%, −42% and −40% (mark 10%); 11 changes are off by 38%, 20%, 38%, 48% and 43% of their mean size (mark 50%); the sign is right in 10, 11, 10, 9 and 10 of 11 (mark 80%). That passes.", "A ferroelectric cell's permittivity is that of one frozen domain. So a dopant or strain that makes it more polar can lower it here, and yet raise it at room temperature, by bringing the Curie point nearer. No such permittivity has a check against measurements.", "A finer k-mesh moved a soft mode's force constant by up to 0.1 eV/Å² in rutile, anatase and SrTiO₃, which is about 3% of a permittivity of 100, and 30% of one of 1,000. Equivalent axes can differ by as much. Four cases were repeated whole on finer meshes, which moved their gaps by under 1%.", "In the first 63 repeats in Quantum ESPRESSO, with other potentials, PBEsol's 1/ε differed by a median 3%. Soft crystals differed more: KTaO₃'s permittivity was about 330 here and 2,500 there, and BaO's 109 and 75.", "The learned potential slightly favours polar forms. Of the first 135 cells that were searched again from another seed, two ended lower, by 1 and 4 meV per formula unit. "], "static_permittivity_along_a_b_c": {"r²SCAN+rVV10": [23.1, 23.1, 27.2], "PBEsol": [24.0, 24.0, 31.0], "LDA": [22.7, 22.7, 28.6]}, "mean_static_permittivity": {"r²SCAN+rVV10": 24.5, "PBEsol": 26.3, "LDA": 24.7}, "principal_static_permittivities": {"r²SCAN+rVV10": [22.2, 24.0, 27.2], "PBEsol": [22.8, 25.2, 31.0], "LDA": [21.6, 23.8, 28.6]}, "optical_permittivity_along_a_b_c": {"PBEsol on the r²SCAN+rVV10 structure": [4.99, 4.99, 4.86], "PBEsol": [5.0, 5.0, 4.84], "LDA": [4.95, 4.95, 4.79]}, "along c (the most polarisable axis in PBEsol)": {"static_permittivity's_numerical_range": {"r²SCAN+rVV10": [26.3, 28.2], "PBEsol": [29.6, 32.6], "LDA": [27.5, 29.9]}, "permittivity_between_fields_of_±1_MV_per_cm": {"r²SCAN+rVV10": 27.5, "PBEsol": 31.2, "LDA": 28.4}, "polarisation_gained_in_each_field_uC_per_cm2": {"r²SCAN+rVV10": [2.35, 2.35], "PBEsol": [2.68, 2.68], "LDA": [2.43, 2.43]}, "energy_stored_in_each_field_J_per_cm3": {"r²SCAN+rVV10": [1.19, 1.19], "PBEsol": [1.35, 1.35], "LDA": [1.21, 1.21]}}, "soft_mode_along_a_b_c_per_cm": {"r²SCAN+rVV10": [141, 141, 111], "PBEsol": [136, 136, 103], "LDA": [142, 142, 108]}, "its_share_of_the_ions'_permittivity": {"r²SCAN+rVV10": [0.21, 0.21, 0.26], "PBEsol": [0.21, 0.21, 0.39], "LDA": [0.2, 0.2, 0.27]}, "the_cell's_lowest_and_highest_optical_vibration_per_cm": {"PBEsol": [67, 590]}, "gap_eV": {"r²SCAN+rVV10": 3.53, "PBEsol": 2.89, "LDA": 3.05, "HSE06": 4.4, "dielectric-dependent hybrid": 4.71}, "dielectric-dependent_hybrid's_share_of_exact_exchange": 0.202, "space_group": {"r²SCAN+rVV10": "Pnma", "PBEsol": "Pnma", "LDA": "Pnma"}, "a_b_c_A": {"r²SCAN+rVV10": [4.121, 4.121, 4.11], "PBEsol": [4.116, 4.116, 4.107], "LDA": [4.083, 4.083, 4.064]}, "angles_deg": {"r²SCAN+rVV10": [90.0, 90.0, 92.1], "PBEsol": [90.0, 90.0, 92.4], "LDA": [90.0, 90.0, 92.4]}, "volume_per_formula_unit_A3": {"r²SCAN+rVV10": 69.76, "PBEsol": 69.51, "LDA": 67.7}, "mean_polar_shift_of_In_along_a_b_c_A": {"r²SCAN+rVV10": [0.0, 0.0, 0.0], "PBEsol": [0.0, 0.0, 0.0], "LDA": [0.0, 0.0, 0.0]}, "mean_angle_at_the_anions_that_join_octahedra_deg": {"r²SCAN+rVV10": 144.0, "PBEsol": 142.8, "LDA": 143.2}, "what_explains_them_in_r²SCAN+rVV10": {"by_element": {"La": {"mean_bond_A": 2.495, "shortest_bond_A": 2.374, "coordination": 6.2, "largest_shift_A": 0.33, "mean_PBEsol_born_charge_along_a_b_c_e": [4.32, 4.32, 3.88]}, "In": {"mean_bond_A": 2.165, "shortest_bond_A": 2.157, "coordination": 6.0, "largest_shift_A": 0.0, "mean_PBEsol_born_charge_along_a_b_c_e": [3.37, 3.37, 3.37]}, "O": {"largest_shift_A": 0.7, "mean_PBEsol_born_charge_along_a_b_c_e": [-2.56, -2.56, -2.42]}}, "framework's_bonds": {"ideal": 24, "lost": 0, "new": 0}, "valence_edge": {"over_the_mean_potential_at_the_oxygen_cores_eV": 121.82, "elements'_shares": {"O": 0.83, "In": 0.16}}, "conduction_edge": {"over_the_mean_potential_at_the_oxygen_cores_eV": 125.36, "elements'_shares": {"In": 0.58, "O": 0.37, "La": 0.05}}}, "second_code": {"method": "PBEsol in Quantum ESPRESSO 7.5, with PseudoDojo's norm-conserving potentials at 100 Ry, on VASP's PBEsol structure and k-points. It has its own optical permittivity, Born charges and forces, with the ions free only along VASP's responses to fields. A negative inverse means that this structure is unstable there.", "1000_over_each_principal_static_permittivity": {"VASP": [32.3, 39.7, 43.8], "Quantum ESPRESSO": [31.6, 39.3, 43.4]}, "mean_optical_permittivity": {"VASP": 4.94, "Quantum ESPRESSO": 4.94}, "its_pressure_less_VASP's_GPa": 0.1}, "r²SCAN+rVV10_structure": {"cell_A": [[4.044, 4.044, 0.0], [4.196, -4.196, 0.0], [0.0, 0.0, -8.221]], "fractional_positions": {"La": "0.9848 0.9466 0.5000; 0.0152 0.0534 0.0000; 0.5152 0.4466 0.5000; 0.4848 0.5534 0.0000", "In": "0.0000 0.5000 0.7500; 0.0000 0.5000 0.2500; 0.5000 0.0000 0.7500; 0.5000 0.0000 0.2500", "O": "0.1126 0.5442 0.5000; 0.8874 0.4558 0.0000; 0.3046 0.3020 0.8094; 0.3874 0.0442 0.5000; 0.3046 0.3020 0.1906; 0.6126 0.9558 0.0000; 0.1954 0.8020 0.8094; 0.1954 0.8020 0.1906; 0.8046 0.1980 0.6906; 0.6954 0.6980 0.6906; 0.8046 0.1980 0.3094; 0.6954 0.6980 0.3094"}}, "run_times": ["a search with the learned potential PET-MAD, 3 runs (10 to 20 atoms): 32 to 127 s each on 16 vCPUs (AMD EPYC).", "PBEsol permittivity and Born charges by perturbation theory in Quantum ESPRESSO (20 atoms): 2,170 s on 16 vCPUs (Intel Xeon).", "PBEsol forces on displaced atoms in Quantum ESPRESSO, 3 runs (20 atoms): 512 to 598 s each on 16 vCPUs (AMD EPYC, Intel Xeon).", "a relaxation with the learned potential PET-MAD (20 atoms): 36 s on 8 vCPUs (AMD EPYC)."]}